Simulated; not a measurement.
{"formula": "Nd2Tc2O7", "space_group": "Fd-3m", "property": "lattice thermal conductivity", "of": {"temperature_K": 600}, "method": {"name": "the phonons' Boltzmann equation with three-phonon, four-phonon and isotope scattering but none by spins, and wave-like tunnelling between branches, on forces from r²SCAN", "program": "Our DFT code, phono3py 4.13 and FourPhonon 1.3, with our own scripts for the force constants", "known_error": "In our test of r²SCAN near 300 K on 7 crystals with such strongly damped phonons, it was typically a factor of 1.4 from the measured value, and mostly too low. None of those was a metal or a magnet, or held hydrogen."}, "notes": ["The crystal is taken as perfectly ordered, and any mixing of its elements on one kind of site, as in a solid solution, would usually lower the conductivity, and greatly if their masses differ widely.", "The conductivity is a mean over directions, for the perfect lattice as it is at 0 K, whether or not that survives to this temperature.", "The force constants were fitted to the forces in 18 randomly displaced supercells, with Born charges found by perturbation theory in our DFT code with PBEsol+U, on the crystal as relaxed in that, with a U of 3.5 eV on Tc.", "The strongest bonds set the cubic forces' share, which says little of a loosely held atom.", "The carriers' medians are weighted by the heat that each mode carries, and that of the free path needn't be the product of the other two. These medians follow whichever modes still carry the heat, so more scattering can raise them.", "Branches are counted from the lowest at each wavevector.", "The phonons' mesh has 343 wavevectors, and a listed mode's share of the heat is that of all its equivalent wavevectors together. The modes nearest Γ also stand for the longer waves that the mesh misses, so their shares, and those of the lowest frequencies, depend on the mesh. The four-phonon rates are sampled at random, so the lifetime and share of a mode that is scattered mostly that way can be far off.", "Tunnelling between branches is in the conductivity, and is left out of the shares of the heat and of the medians.", "The 4f levels of Nd, which scatter phonons and hold heat in a real crystal, are left out.", "The heat capacity and the diffusivity too are the vibrations' alone.", "Tc is taken as one isotope, and the defects that radioactive decay leaves in a real crystal, which lower its conductivity, are left out.", "Wavevectors q are in the reciprocal axes of the conventional cell.", "Our tests of these vibrations against measurement had no crystal with a partly filled 4f shell in the core.", "The remaining notes are on the crystal's structure and ground state.", "Nd is calculated as trivalent, with its 4f electrons held in the core, so their moment and levels are left out. Its PAW file is pslibrary's, regenerated with an added f projector that was set by agreement with VASP.", "r²SCAN can choose the wrong magnetic order, or give one to a crystal that really has none."], "caution": "Some of these results are doubtful; see the notes after them.", "structure": {"origin_choice": 2, "cell": {"a": 10.449}, "sites": [["Nd", "16c", 0, 0, 0], ["Tc", "16d", 0.5, 0.5, 0.5], ["O", "8a", 0.125, 0.125, 0.125], ["O", "48f", 0.42, 0.125, 0.125]], "relaxed_in": "r²SCAN", "starting_structure": "a calculated one from the Materials Project"}, "values": {"conductivity_W_per_m_K": 2.3, "isotopically_pure_conductivity_W_per_m_K": 2.3, "conductivity_in_100_nm_grains_W_per_m_K": 1.8, "frequency_below_which_heat_is_carried_in_100_nm_grains_cm-1": {"50%": 67, "90%": 270}, "percent_of_heat_by_the_lowest_three_branches_in_100_nm_grains": 39, "lattice_thermal_diffusivity_mm2_per_s": 0.76, "isochoric_heat_capacity_MJ_per_m3_K": 2.99, "heat_carriers": {"median_free_path_nm": 23, "median_speed_km_per_s": 3.3, "median_lifetime_ps": 4.9, "percent_of_heat_capacity_that_carries_half_the_heat": 0.27}, "frequency_below_which_heat_is_carried_cm-1": {"50%": 59, "90%": 206}, "percent_of_heat_by_frequency_cm-1": {"0 to 50": 39, "50 to 100": 38, "100 to 150": 6, "150 to 200": 6, "200 to 250": 3, "250 to 300": 2, "300 to 350": 1, "over 350": 5}, "percent_of_heat_by_branch": {"1": 24, "2": 22, "3": 2, "4": 5, "5": 1, "6": 23, "7 to 66": 23}, "modes_that_carry_the_most_heat": [{"branch": 2, "at": "q = (1/7, 1/7, 1/7)", "equivalent_wavevectors": 8, "frequency_cm-1": 27, "speed_km_per_s": 3.3, "lifetime_ps": 32, "percent_of_heat": 12.6}, {"branch": 1, "at": "q = (1/7, 1/7, 1/7)", "equivalent_wavevectors": 8, "frequency_cm-1": 27, "speed_km_per_s": 3.3, "lifetime_ps": 32, "percent_of_heat": 12.6}, {"branch": 6, "at": "q = (2/7, 0, 0)", "equivalent_wavevectors": 6, "frequency_cm-1": 59, "speed_km_per_s": 6.2, "lifetime_ps": 12, "percent_of_heat": 11.6}, {"branch": 6, "at": "q = (2/7, 2/7, 0)", "equivalent_wavevectors": 12, "frequency_cm-1": 84, "speed_km_per_s": 5.8, "lifetime_ps": 4.5, "percent_of_heat": 6.3}, {"branch": 1, "at": "q = (2/7, 2/7, 0)", "equivalent_wavevectors": 12, "frequency_cm-1": 41, "speed_km_per_s": 2.8, "lifetime_ps": 17, "percent_of_heat": 5.8}, {"branch": 6, "at": "q = (3/7, 1/7, 1/7)", "equivalent_wavevectors": 24, "frequency_cm-1": 95, "speed_km_per_s": 5.1, "lifetime_ps": 2.4, "percent_of_heat": 4.9}, {"branch": 4, "at": "q = (1/7, 1/7, 1/7)", "equivalent_wavevectors": 8, "frequency_cm-1": 54, "speed_km_per_s": 6.6, "lifetime_ps": 1.8, "percent_of_heat": 2.9}, {"branch": 2, "at": "q = (2/7, 0, 0)", "equivalent_wavevectors": 6, "frequency_cm-1": 34, "speed_km_per_s": 3.5, "lifetime_ps": 8.9, "percent_of_heat": 2.8}], "heat_capacity_weighted_anharmonic_linewidth_percent_of_frequency": 6.9, "cubic_forces_at_classical_thermal_displacements_percent_of_harmonic": 20, "four_phonon_percent_of_heat_carrying_phonons_scattering": 20, "tunnelling_percent_of_conductivity": 26}, "ground_state": {"method": "r²SCAN", "program": "our DFT code", "energy_above_hull_meV_per_atom": 0, "magnetic_order_without_4f_moments": "antiferromagnetic"}, "notes_on_the_results": {"notes": ["The forces are those of the antiferromagnetic state that was calculated, at 0 K. Its spins then have less symmetry than the crystal, so the fit averages the force constants over their domains, and misses the harmonic forces by 6.0%. Heat that the spins carry is left out, and so is their scattering of phonons. That scattering would lower the lattice's part, above all where the spins are disordered. In our test at 300 K, MnF₂, MnO and MnTe, and NiO and Fe₂O₃ with a U, came out at 0.7 to 1.4 times their measured conductivities, but Cr₂O₃ at 3.4 times.", "The conductivity would be 28% higher without four-phonon scattering, and unchanged in the relaxation-time approximation.", "Our own correction for the longest sound waves, which phono3py's mesh samples poorly, gives 16% of the conductivity.", "The grains' walls are taken to scatter every phonon. The conductivity in grains includes 0.60 W/(m K) of tunnelling, which was calculated again with the walls' scattering added to the modes' widths.", "Tunnelling isn't calculated again for the mean values without four-phonon scattering and with one isotope of each element, but is held at 0.60 W/(m K).", "By the fitted force constants, the lowest optical mode at Γ is 50 cm⁻¹, with 99% of its kinetic energy on Nd; and the lowest mode of the waves that double the cell, at L, is 54 cm⁻¹, moving the atoms mostly across the wavevector, with 100% of its kinetic energy on Nd. A mode can be low because its atoms are heavy, so these shares needn't show which atom is held most loosely.", "At 600 K its phonons are strongly damped. Heat then also shifts their frequencies, which is left out, and can change the value by a third or more.", "A separate calculation of its harmonic spectrum, by frozen waves, found no imaginary mode at its own wavevectors.", "The remaining notes are on the crystal's structure and ground state.", "In its magnetic order, a distortion shifts atoms by up to 0.03 Å, which is averaged out in the structure that is given.", "Without a U, the gap in r²SCAN of a compound with moments on an open d shell can be several times too narrow."]}, "run_times": {"this_property": ["Drawing of randomly displaced supercells: 2 s on 4 vCPUs (AMD EPYC).", "Our DFT code, r²SCAN single point, 22 runs (spin-polarised): from 52 s (132 atoms, 4 k-points) to 5.1 min (220 atoms, 2×2×2 k-mesh) on 16 vCPUs (AMD EPYC), summing to 54 min.", "Our DFT code, PBEsol+U single point (44 atoms, 3×3×3 k-mesh, spin-polarised): 51 s on 4 vCPUs (AMD EPYC).", "Our DFT code, PBEsol+U single point (44 atoms, 64 k-points, spin-polarised): 32 s on 16 vCPUs (AMD EPYC).", "Our DFT code, PBEsol+U relaxation (44 atoms, 3×3×3 k-mesh, spin-polarised, 8 steps): 2.0 min on 16 vCPUs (AMD EPYC).", "Our DFT code, PBEsol+U single point with band energies, 2 runs (44 atoms, 64 k-points, spin-polarised): 42 s (bands at 6 k-points) and 92 s (bands at 29 k-points) on 16 vCPUs (AMD EPYC).", "Our DFT code, PBEsol+U DFPT permittivity and Born charges with their ground state (44 atoms, 36 k-points, 144-point k-mesh for the field's response in a reduced basis, spin-polarised): 8.8 min on 32 vCPUs (AMD EPYC).", "phono3py and FourPhonon, phonon Boltzmann transport with three-phonon scattering and randomly sampled four-phonon processes, after a fit of force constants to given forces (22 atoms, 343 three-phonon q-points): 82 s on 16 vCPUs (AMD EPYC).", "Together these used 21 vCPU-hours."]}}